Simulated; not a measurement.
{"formula": "LaIn(AsO4)2", "space_group": "I-4", "property": "band gap under pressure", "method": {"name": "r²SCAN, from cells of slightly less and more volume with the shape and atoms relaxed, at 0 K", "program": "dft", "known_error": "In our tests of r²SCAN on nine mostly stiff crystals without moments, the gap's dE/d ln V was on average 1.0 eV from the measured one and its dE/dP 7 meV per GPa, though a soft crystal's error per GPa can be many times that."}, "notes": ["The remaining notes are on the crystal's structure and ground state.", "The gap in r²SCAN is typically 20 to 30% too narrow, by our tests."], "values": {"gap_slope_with_pressure_meV_per_GPa": 51.2, "gap_slope_with_log_volume_eV": -7.26, "least_direct_gap_slope_with_log_volume_eV": -7.26, "hydrostatic_bulk_modulus_GPa": 142}, "structure": {"cell": {"a": 5.015, "c": 11.577}, "sites": [["La", "2a", 0, 0, 0], ["In", "2c", 0, 0.5, 0.25], ["As", "2b", 0, 0, 0.5], ["As", "2d", 0, 0.5, 0.75], ["O", "8g", 0.1339, 0.2489, 0.4194], ["O", "8g", 0.1581, 0.7505, 0.8223]], "relaxed_in": "r²SCAN", "starting_structure": "a calculated one from the Alexandria database"}, "ground_state": {"method": "r²SCAN", "program": "dft", "energy_above_hull_meV_per_atom": 67, "band_gap_eV": 2.66, "magnetic_order": "none"}, "notes_on_the_results": {"notes": ["With 2% less and more volume (steps of 0.02 in ln V), and the shape and atoms relaxed, the pressure changes by +3.00 and −2.66 GPa, which is a bulk modulus of 142 GPa. Each 1% of volume changes a by 0.23% and c by 0.55%.", "The r²SCAN gap changes by +147 meV when squeezed and by −143 meV when stretched, so dE/d ln V is −7.26 eV and dE/dP is 51.2 meV per GPa.", "The gap stays direct, so the least direct gap has nearly the same slope."]}, "run_times": {"this_property": ["r²SCAN relaxation in a fixed cell, 5 runs (12 atoms, 256 k-points): from 9 s (1 step) to 12 s (3 steps) on 16 vCPUs (AMD EPYC), summing to 55 s.", "r²SCAN single point with band energies, 3 runs (12 atoms, 75 k-points, bands at 24 k-points): 8 to 10 s each on 4 vCPUs (AMD EPYC), summing to 27 s.", "Together these used 16 vCPU-minutes."]}}